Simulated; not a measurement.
{"formula": "Zr6RhGa", "space_group": "R-3", "property": "Bader charges", "method": {"name": "r²SCAN, with Bader's analysis of the density", "program": "our DFT code", "known_error": "In our tests on over 100 crystals, our DFT code's and VASP's mean charges of an element differed by 0.01 e in the median, and by about 0.3 e at most, in perchlorates, where our DFT code's match a calculation with all the electrons."}, "notes": ["A Bader charge is not an oxidation state: in a salt it's usually smaller, and in an alloy it also counts how the atoms share the space.", "Our own script averages the atoms' charges, and gives any maximum of the density on a bond between two like atoms of a non-metal or metalloid to those atoms.", "Electrons between the atoms, as in an electride, count as an atom's unless the density has a maximum there."], "structure": {"cell": {"a": 7.942, "c": 8.982}, "sites": [["Zr", "18f", 0.0066, 0.2424, 0.2375], ["Rh", "3a", 0, 0, 0], ["Ga", "3b", 0, 0, 0.5]], "relaxed_in": "r²SCAN", "starting_structure": "a calculated one from the Alexandria database"}, "values": {"mean_charges_e": {"Zr": 0.65, "Rh": -2.34, "Ga": -1.57}, "mean_basin_volumes_Å3": {"Zr": 18.5, "Rh": 27.6, "Ga": 24.9}}, "ground_state": {"method": "r²SCAN", "program": "our DFT code", "energy_above_hull_meV_per_atom": 88, "magnetic_order": "none"}, "run_times": {"this_property": ["Our DFT code, r²SCAN single point with Bader charges (8 atoms, 648 k-points): 53 s on 4 vCPUs (Intel Xeon)."]}}